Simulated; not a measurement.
{"formula": "Cr2VS4", "space_group": "C2/m", "property": "electric field gradients and quadrupole couplings", "method": {"name": "r²SCAN", "program": "dft", "known_error": "In our tests on 74 crystals, none a known magnet or with a U, 83 quadrupole couplings lay typically 10% from the measured ones, but small ones can be far off, and in four salts with nearly degenerate d orbitals Fe's Mössbauer splittings were mostly 1.6 to 3 times too large."}, "notes": ["The gradients are for atoms at rest. Vzz is the tensor's principal value of largest size. A coupling is the size of eQVzz/h, for the isotope's tabulated quadrupole moment Q (Stone, IAEA, INDC(NDS)-0833, 2021). A site's number counts its element's sites in the structure's order.", "The gradients are those of the magnetic state, whose order, uneven filling of the orbitals or slight distortion can give a site a gradient or an asymmetry that the structure's symmetry forbids. Where it makes a site's atoms differ, the largest is given. An NQR line leaves out the hyperfine field of that order, which would split it.", "The remaining notes are on the crystal's structure and ground state.", "r²SCAN can choose the wrong magnetic order, or give one to a crystal that really has none."], "caution": "Some of these results are doubtful; see the notes after them.", "values": {"sites": {"Cr": {"Vzz_1e21_V_per_m2": 1.01, "asymmetry": 0.74, "isotope": "53Cr", "quadrupole_coupling_size_MHz": 3.68, "highest_NQR_line_MHz": 2.0}, "V": {"Vzz_1e21_V_per_m2": 1.29, "asymmetry": 0.98, "isotope": "51V", "quadrupole_coupling_size_MHz": 1.62, "highest_NQR_line_MHz": 0.312}, "S1": {"Vzz_1e21_V_per_m2": -1.2, "asymmetry": 0.73, "isotope": "33S", "quadrupole_coupling_size_MHz": 2.01, "highest_NQR_line_MHz": 1.09}, "S2": {"Vzz_1e21_V_per_m2": -0.95, "asymmetry": 0.22, "isotope": "33S", "quadrupole_coupling_size_MHz": 1.59, "highest_NQR_line_MHz": 0.8}}}, "structure": {"cell": {"a": 12.825, "b": 3.415, "c": 6.045, "beta": 117.54}, "sites": [["Cr", "4i", 0.2569, 0, 0.2724], ["V", "2a", 0, 0, 0], ["S", "4i", 0.128, 0, 0.4556], ["S", "4i", 0.3661, 0, 0.0309]], "relaxed_in": "r²SCAN", "starting_structure": "a calculated one from the Alexandria database"}, "ground_state": {"method": "r²SCAN", "program": "dft", "energy_above_hull_meV_per_atom": 0, "magnetic_order": "antiferromagnetic"}, "notes_on_the_results": {"notes": ["By Löwdin's projections, V's d orbitals hold 3.80 electrons, and dxy + dx²−y² − (dxz + dyz)/2 − dz² is +0.04, with z along the axis of Vzz. These counts move charge from anions to cations, so they compare only between sites with like neighbours, and to about 0.03 electron. A positive imbalance makes Vzz more positive, but uneven p orbitals, which aren't counted, often outweigh it.", "Where the asymmetry is near 1, Vzz's sign and axis say little.", "The remaining notes are on the crystal's structure and ground state.", "Learned potentials relaxed some other structures of this formula and put them higher, and DFT didn't calculate them, so one may still be lower.", "In its magnetic order, a distortion strains the crystal by up to 0.3% and shifts atoms by up to 0.04 Å, which is averaged out in the structure that is given.", "Without a U, the gap in r²SCAN of a compound with moments on an open d shell can be several times too narrow."]}, "run_times": {"this_property": ["r²SCAN single point with electric field gradients (14 atoms, 180 k-points, spin-polarised): 17 s on 16 vCPUs (AMD EPYC).", "r²SCAN single point (14 atoms, 180 k-points, spin-polarised): 28 s on 16 vCPUs (AMD EPYC).", "Together these used 12 vCPU-minutes."]}}